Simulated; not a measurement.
{"property": "local vibrational modes of a defect", "host": "bulk 2H-MoS₂", "formula": "MoS2", "defect": "C on a site of S paired with Cl on a site of S", "symbol": "C_S–Cl_S", "charge": "+1", "space_group_of_the_host": "P6_3/mmc", "series": ["Local modes of C on a site of S paired with another defect, in bulk 2H-MoS₂", "Local modes of C_S–Cl_S in bulk 2H-MoS₂, by charge", "Local modes of C_S–Cl_S(+1) across hosts"], "method": "Every value is calculated by DFT, and not measured, in the plane-wave PAW program VASP 6.6.1, and is in the meta-GGA r²SCAN unless it's under another method's name. The cell has 72 sites, on the measured lattice (Physical Review B 65, 0921051, 2002), with one mean-value k-point, a cutoff of 500 eV and the PAW files C_GW_new, Cl_GW, Mo_sv_GW and S_GW. Its charge has a uniform background, and its forces no correction for that. Each run began with a rough one in PBEsol, from neutral atoms, whose mismatch in charge can set off a BRMIX warning there. The form and spin that it starts from were the lowest at this charge in HSE06, in a search of many sites, shapes and spins in our DFT code, on an earlier build, in which this charge is stable for some Fermi levels. That leaves out states whose carrier spreads into the host's bands. Such a search misses a lower form in about 4% of cases. r²SCAN relaxed that start, and moved the light atom (C#1) by ±0.02 Å along three axes. The other force constants began as the perfect supercell's in r²SCAN, with guessed springs for new bonds. Those that a local mode needs were then calculated, by further moves along it, until at least 95% of it lay along calculated moves. That analysis is by our own code. To compare methods, the screened hybrid HSE06 and the GGAs PBEsol and RPBE were each set to relax the defect in that cell, and to move it there along the highest of those modes, up to three (only the highest of a degenerate set), allowing for a small change in their shape. All keep that one lattice. Each method's own would change its values. There is no dispersion term, spin–orbit coupling, temperature or zero-point expansion of the lattice.", "lab_check": "For modes of heavier atoms, r²SCAN passed a check against 45 measured lines in semiconductors, with none in an oxide. It found no mode for one. Its harmonic values of the rest were 2.0% off on average and 9% at worst, and its changes between defects in one host were 8% off, with the right sign in 269 of the 270 that were over 3%. HSE06 was about 2% off, and PBEsol and RPBE 3 to 4% too low. Over both H and heavier atoms, 45 isotope shifts were 4.6% off. Most of the measured lines were read in abstracts, reviews and tables, and no mode in a gap of the host's bands was among them.", "known_error": "In 95 defects in oxides, nitrides and other crystals with wide gaps, a cell of about twice this size changed local modes by 0.5% on average and 2.6% at most, but for one that relaxed otherwise. A 2×2×2 k-mesh changed those of about 120 defects by 0.2% on average and 3% at most. Harder PAW files at 950 eV changed 115 defects' modes by 0.5% on average and 7% at most. Moving every atom changed three defects' by at most 0.2%. A mode near a band's edge can count as local in one cell and not in another, and one can be missed if it's weakly localised, above all in a gap, or if it lies mostly on a displaced neighbour. Under 1,000 cm⁻¹ HSE06's values, which come from its forces, are now and then rough. ", "definitions": "A local mode here lies outside the perfect crystal's phonon bands (over 1% above their top, or in a gap and 2.5% clear of them), and has at least 30% of its kinetic energy on the light atoms and their neighbours. The defect's other atoms may have modes of their own, which are given apart, and only where they were calculated and lie over 2% above the bands. The point group is that of the atoms within about 3 Å of the defect, to 0.05 Å. Modes that it makes degenerate are given as one, at their mean, since the cell's shape and its k-points can split them, and can lower the point group too. Wavenumbers are harmonic unless they're called anharmonic, and are for each element's commonest isotope. Whether a mode shows in infrared absorption or Raman scattering isn't calculated. A light atom's force constants and own wavenumbers are with every other atom held, along its three principal axes, and aren't lines of a spectrum. Its quartiles are those of the wavenumbers among which its kinetic energy along that axis is shared once all atoms move. Inside the host's bands these are rough, since they rest mostly on the perfect crystal's force constants, and are no sharp lines. A small v is a vacancy.", "notes": ["In the search this charge was stable over less than 0.15 eV of Fermi levels in HSE06 and not stable in r²SCAN, so it may not occur in equilibrium."], "structure_in_r²SCAN": {"shape": "One C lies 0.64 Å from a 3-fold site of S, with 3 Mo at 2.00 to 2.01 Å. One Cl lies on a 3-fold site of S, with 3 Mo at 2.52 Å, 1 C at 2.71 Å and 6 S at 3.20 to 3.21 Å. Those two atoms are 2.71 Å apart.", "point_group": "C3v", "atoms_Å": {"C#1": "0.000 0.000 0.000", "Mo#2": "1.540 0.890 -0.925", "Mo#3": "-1.541 0.891 -0.926", "Mo#4": "-0.001 -1.782 -0.935", "Cl#5": "0.000 -0.003 -2.714"}, "largest_force_left_eV/Å": 0.004}, "electrons_in_r²SCAN": {"net_spin_μB": 0, "least_gap_within_one_spin_at_the_k_point_eV": 0.5, "energies_of_other_net_spins_above_it_unrelaxed_eV": {"2 μB": 0.43}}, "top_of_the_host's_phonon_bands_in_r²SCAN": "476 cm⁻¹, from the force constants of a perfect cell of 120 sites. Those lack the long-range field of the longest longitudinal optical waves, which may lie higher, or in a gap. Without that field a gap among the optical bands can also close, and a mode in it then isn't listed.", "local_modes": [{"r²SCAN_wavenumber_cm⁻¹": 639, "degeneracy": 1, "lies": "34% above the host's phonon bands", "shares_of_its_kinetic_energy": {"C#1": 0.9, "Mo#2": 0.03, "Mo#3": 0.03, "Mo#4": 0.03}, "moves_for_a_longest_of_1": {"C#1": "-0.02 -0.04 1.00", "Mo#2": "0.04 0.02 -0.04", "Mo#3": "-0.04 0.02 -0.04", "Mo#4": "0.00 -0.04 -0.04", "Cl#5": "0.00 0.00 -0.07"}, "changes_of_bonds_with_those_moves": {"C#1–Mo#2": 0.55, "C#1–Mo#3": 0.52, "C#1–Mo#4": 0.48}, "direction_of_C#1's_move": "3° from the c axis", "isotopes_in_r²SCAN": [{"change": "¹³C in place of ¹²C at C#1", "wavenumber_cm⁻¹": 617, "shift_cm⁻¹": -22.4}], "by_method_cm⁻¹": {"r²SCAN": 639, "HSE06": 657, "PBEsol": 628, "RPBE": 624}, "methods'_range_as_%_of_their_mean": 5.2}, {"r²SCAN_wavenumber_cm⁻¹": 616, "degeneracy": 2, "split_in_this_cell_into_cm⁻¹": [623, 610], "lies": "30% above the host's phonon bands", "shares_of_its_kinetic_energy": {"C#1": 0.93}, "isotopes_in_r²SCAN": [{"change": "¹³C in place of ¹²C at C#1", "wavenumber_cm⁻¹": 594, "shift_cm⁻¹": -22.6}], "by_method_cm⁻¹": {"r²SCAN": 623, "HSE06": 621, "PBEsol": 616, "RPBE": 609}, "methods'_range_as_%_of_their_mean": 2.2}], "light_atoms_in_r²SCAN": [{"atom": "C#1", "neighbours_Å": {"Mo#2": 2.005, "Mo#3": 2.006, "Mo#4": 2.012}, "principal_axes": [{"axis": "-0.05 -0.06 1.00", "force_constant_eV/Å²": 16.4, "own_wavenumber_cm⁻¹": 610, "quartiles_cm⁻¹": [640, 640, 640]}, {"axis": "1.00 0.06 0.05", "force_constant_eV/Å²": 16.1, "own_wavenumber_cm⁻¹": 604, "quartiles_cm⁻¹": [620, 620, 620]}, {"axis": "-0.07 1.00 0.06", "force_constant_eV/Å²": 15.4, "own_wavenumber_cm⁻¹": 592, "quartiles_cm⁻¹": [610, 610, 610]}]}], "bonds_by_method_Å": {"mean from C#1 to Mo#2, Mo#3 and Mo#4": {"r²SCAN": 2.008, "HSE06": 2.002, "PBEsol": 2.011, "RPBE": 2.018}}, "host_crystal": {"primitive_cell_Å": ["3.1690 0.0000 0.0000", "-1.5845 2.7444 0.0000", "0.0000 0.0000 12.3240"], "supercell_matrices": {"72 sites": [[2, 4, 0], [2, -2, 0], [-1, 0, -1]]}}, "run_times": ["r²SCAN relaxation, force constants and local modes, in VASP, in the small cell (72 atoms): 4,104 s on 16 vCPUs (AMD EPYC).", "HSE06 relaxation and displacements, in VASP, in the small cell (72 atoms): 3,751 s on 32 vCPUs (AMD EPYC).", "PBEsol relaxation and displacements, in VASP, in the small cell (72 atoms): 396 s on 16 vCPUs (AMD EPYC).", "RPBE relaxation and displacements, in VASP, in the small cell (72 atoms): 784 s on 16 vCPUs (AMD EPYC).", "r²SCAN single point at another spin, in VASP, in the small cell (72 atoms): 367 s on 16 vCPUs (AMD EPYC)."]}